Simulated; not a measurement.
{"fragment": "SiH2OC(CF3)(CHC(CF3)(O))", "formula": "SiC5H3O2F6", "face": "Ir(100)", "about": "Part of a network of reactions for the thermal atomic layer deposition of Ir on itself. The slab was cut from the crystal at rev-vdW-DF2's lattice (a = 3.859 Å), and is 7.7 Å thick, with its lowest 60% of atoms held. In rev-vdW-DF2 its surface energy is 22% above that of the lowest face that was tried, (111). In rev-vdW-DF2's tests of this slab with Cl, CO and an adatom, a finer k-mesh than the energies' moved an energy of adsorption by up to 0.009 eV (0.5%), a wider cell (where the site was the same) by 0.02 eV (0.9%), and more held layers by 0.06 eV (3.3%), where the percentages are of those energies' mean size. This face is as it was cut. A real clean Ir(100) takes on a denser, nearly hexagonal top layer, which many adsorbates undo, and which wasn't calculated.", "method": "Plane-wave PAW DFT. rev-vdW-DF2 made the structures and vibrations, from starts that learned potentials proposed, and r²SCAN+rVV10, optB88-vdW and RPBE are single points on those structures. optB88-vdW is close kin to rev-vdW-DF2, so their agreement shows little, and RPBE has no dispersion, so it binds large fragments too weakly. A star marks what is adsorbed. Each fragment is alone in its cell on a clean face, where a film that grows is crowded and rough. Energies are electronic, with no zero-point energy unless they say so. The slab is Ir125, with its lowest 75 atoms held, in a cell of 1.86 nm² by 25 Å, with a dipole correction. Its k-mesh is 2×2 shifted for structures and 3×3 shifted for energies, which are extrapolated from a Gaussian smearing of 0.2 eV. Each energy had a search for lower electronic states. rev-vdW-DF2's also tested for a magnet, and the other methods have spin only where it found one. Free molecules and solids were relaxed in rev-vdW-DF2 too, in cells and meshes of their own, and each method has one cutoff for them and the slab. Atoms count as bonded within 1.22 times the sum of their covalent radii plus 0.1 Å, and hollows of different stacking aren't told apart. Wavenumbers are with the slab held still, so by the reduced mass the stretch of a bond to one of its atoms is too low, by up to about half where that atom is much the lighter.", "search": "The learned potential PET-MAD relaxed 112 starts, which were made by docking it at random sites. It then tried 96 changes to the lowest. Another learned potential relaxed 144 more starts. DFT relaxed 5 of the proposed structures. Its state came from none of those searches' starts, but from a second search or a saddle's descent.", "known_errors": ["Against 9 binding energies of H, O and small molecules on Ru, Rh and Ir, derived from measurements, the mean absolute error was 0.33 eV (29% of the mean size) in rev-vdW-DF2, 0.49 (43%) in r²SCAN+rVV10, 0.33 (29%) in optB88-vdW and 0.29 (25%) in RPBE. In rev-vdW-DF2, all of them were too strong. RPBE's error is mostly that of NH₃ and two alkanes, which it binds too weakly or not at all. In rev-vdW-DF2, 7 differences between them of over 0.2 eV (0.61 on average) were 25% off, and 100% had the right sign. So rev-vdW-DF2 missed our pass mark (0.2 eV and 25%, with differences under 50% off and 85% right in sign). Trends between faces are barely tested. No measured case had a halogen, a precursor or a large ligand, or was on Mo or a compound.", "A random 75 early fragments were searched again, about three times as hard and from another seed. In rev-vdW-DF2 that found a state over 0.1 eV lower (3% of a mean formation energy) in 6 of them, by at most 0.8 eV. The larger ones among them had had about 50 to 65 starts on PET-MAD, where later ones have 112."], "first_starts_that_became_something_else_on_PET-MAD": {"SiHOC(CF3)(CHC(CF3)(O))* + H*": 46, "SiOC(CF3)(CHC(CF3)(O))* + 2 H*": 15, "hfac* + SiH* + H*": 13, "cyclo[C(CF3)(CHC(CF3)(O))OSi]* + 2 H*": 12, "others": 17}, "formation_energy_eV": {"reaction": "2 H2O(g) + 5 CH4(g) + SiH4(g) + 6 HF(g) → SiH2OC(CF3)(CHC(CF3)(O))* + 15.5 H2(g)", "rev-vdW-DF2": 5.99, "r²SCAN+rVV10": 6.04, "optB88-vdW": 5.77, "RPBE": 10.04, "range": "4.27 eV, 61% of their mean size (0.27 eV without RPBE)", "signs": "agree"}, "in_rev-vdW-DF2": {"bonded": "O to 1 Ir; C to 1 Ir (×2); C to 2 Ir; Si to 2 Ir", "bonds_to_the_slab_Å": {"O1–Ir(s)": [2.01], "C2–Ir(s)": [2.15], "C3–Ir(s)": [2.38, 2.39], "C5–Ir(s)": [2.09], "Si7–Ir(s)": [2.37, 2.85]}, "own_bonds_Å": {"O1–C2": 1.35, "C2–C3": 1.47, "C3–C5": 1.48, "C5–O6": 1.41, "O6–Si7": 1.78, "Si7–H8": 1.49, "Si7–H9": 1.49, "C5–C10": 1.55, "C10–F11": 1.35, "C10–F12": 1.35, "C10–F13": 1.35, "C2–C14": 1.54, "C14–F15": 1.35, "C14–F16": 1.36, "C14–F17": 1.35}, "bader_charge_e": -0.27, "bader_charges_e": {"O1": -0.94, "C2": 0.56, "C3": -0.12, "C5": 0.44, "O6": -1.21, "Si7": 2.41, "C10": 1.76, "F11": -0.64, "F12": -0.61, "F13": -0.63, "C14": 1.76, "F15": -0.64, "F16": -0.61, "F17": -0.64}, "work_function_eV": {"clean": 5.81, "with_it": 5.83}, "d_band_centre_of_the_bonded_atoms_when_clean_eV": -2.03, "largest_move_of_a_slab_atom_Å": 0.12, "wavenumbers_cm-1": "45 53 59 63 66 76 107 144 157 198 221 224 266 279 293 304 334 375 394 410 469 484 488 515 521 546 584 619 669 672 690 736 759 785 814 914 925 960 988 1067 1081 1097 1102 1147 1159 1188 1220 1366 2142 2158 3095", "poses_and_their_eV_above_it_on_the_structures_mesh": [["O to 1 Ir; C to 1 Ir (×2); C to 2 Ir; Si to 2 Ir", 0.0], ["O to 2 Ir; C to 1 Ir (×3); Si to 1 Ir", 0.11], ["O to 1 Ir; C to 1 Ir (×3); Si to 1 Ir", 0.22], ["O to 1 Ir; C to 1 Ir (×3); Si to 2 Ir", 0.23]], "structure_Å": "O1 0.00 0.00 2.00; C2 -0.01 1.35 2.06; C3 1.23 2.14 2.02; H4 1.11 3.14 2.42; C5 2.63 1.67 2.10; O6 2.85 0.29 2.24; Si7 4.41 -0.58 2.23; H8 5.28 0.06 3.25; H9 3.92 -1.88 2.77; C10 3.44 2.48 3.14; F11 4.78 2.43 2.93; F12 3.22 1.98 4.38; F13 3.09 3.79 3.16; C14 -1.00 1.83 3.14; F15 -1.12 3.17 3.19; F16 -0.57 1.41 4.36; F17 -2.24 1.31 2.96; Ir(s) -0.14 -0.54 0.07; Ir(s) -0.18 2.24 0.11; Ir(s) 2.65 2.28 0.10; Ir(s) 2.60 -0.55 0.03; Ir(s) 5.32 -0.51 0.04"}, "run_times": ["a search for a fragment's poses with the learned potential PET-MAD (142 atoms): 1,823 s on 16 vCPUs (Intel Xeon).", "relaxations with a learned potential, and not DFT (142 atoms): 46 s on one shared H100.", "rev-vdW-DF2 relaxation of a slab, 6 runs (125 to 142 atoms): 186 to 1,054 s each on 16 vCPUs (AMD EPYC, Intel Xeon).", "a run of the DFT code that needed more memory, 2 runs (125 to 142 atoms): 286 to 450 s each on 16 vCPUs (AMD EPYC, Intel Xeon).", "rev-vdW-DF2 single point on a slab, with a search for lower electronic states, 2 runs (125 to 142 atoms): 803 to 863 s each on 32 vCPUs (AMD EPYC, Intel Xeon).", "r²SCAN+rVV10 single point on a slab, with a search for lower electronic states, 2 runs (125 to 142 atoms): 405 to 521 s each on 16 vCPUs (AMD EPYC).", "optB88-vdW single point on a slab, with a search for lower electronic states, 2 runs (125 to 142 atoms): 155 to 190 s each on 16 vCPUs (AMD EPYC).", "RPBE single point on a slab, with a search for lower electronic states, 2 runs (125 to 142 atoms): 163 to 231 s each on 16 vCPUs (AMD EPYC, Intel Xeon).", "rev-vdW-DF2 single point on a slab, with a search for lower electronic states (125 atoms): 291 s on 16 vCPUs (Intel Xeon).", "rev-vdW-DF2 force constants of an adsorbate by finite differences in the DFT code, 3 runs (142 atoms): 1,288 to 2,233 s each on 16 vCPUs (AMD EPYC, Intel Xeon)."]}